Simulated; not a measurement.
{"step": "TiCl4* + H* → TiCl3* + HCl*", "face": "C54-TiSi₂(111)", "about": "Part of a network of reactions for the thermal atomic layer deposition of TiSi2 on itself. The slab was cut from the crystal at rev-vdW-DF2's lattice (a = 4.805, b = 8.267, c = 8.541 Å), and is 6.9 Å thick, with its lowest 42% of atoms held and Si outermost. In rev-vdW-DF2 it had the lowest surface energy of 26 endings of 9 low-index faces that aren't polar, each in its smallest cell, at chemical potentials midway between those of the film's equilibria with its two neighbouring solids. In rev-vdW-DF2's tests of this slab with Cl, CO and an adatom, a finer k-mesh than the energies' moved an energy of adsorption by up to 0.01 eV (1.1%), a wider cell (where the site was the same) by 0.006 eV (0.5%), and more held layers by 0.04 eV (3.5%), where the percentages are of those energies' mean size. The film is taken to be this form of the crystal, though it may grow in another, or be amorphous.", "method": "Plane-wave PAW DFT in our DFT code. rev-vdW-DF2 made the structures and vibrations, from starts that learned potentials proposed, and r²SCAN+rVV10, optB88-vdW and RPBE are single points on those structures. optB88-vdW is close kin to rev-vdW-DF2, so their agreement shows little, and RPBE has no dispersion, so it binds large fragments too weakly. A star marks what is adsorbed. Each fragment is alone in its cell on a clean face, where a film that grows is crowded and rough. Energies are electronic, with no zero-point energy unless they say so. The slab is Ti24Si48, with its lowest 30 atoms held, in a cell of 1.36 nm² by 22.5 Å, with a dipole correction. Its k-mesh is 2×2 shifted for structures and 3×3 for energies, which are extrapolated from a Gaussian smearing of 0.2 eV. Each energy had a search for lower electronic states. rev-vdW-DF2's also tested for a magnet, and the other methods have spin only where it found one. Wavenumbers are with the slab held still, so by the reduced mass the stretch of a bond to one of its atoms is too low, by up to about half where that atom is much the lighter. Reactants and products are each at their lowest found, and apart, from runs that aren't among those timed here. For a metal complex that any cycle doses, a whole silane, H2, O2, O3 and N2O, that is only among the forms in which it lands from the gas. Atoms count as bonded within 1.22 times the sum of their covalent radii plus 0.1 Å, and hollows of different stacking aren't told apart.", "search": "The learned potential PET-MAD began 36 scans and 80 guesses with the bonds half made, and refined the lowest, which it also tried at 24 other places. Another learned potential climbed from 32 copies of the lowest tops. DFT tried 3 of the lowest paths, and a lower one may exist. Moves between sites and conformers are taken to be faster than the step. One calculator jumped between all these structures, which is the likely cause of any warning on its trajectory's energy.", "known_errors": ["Against 15 barriers of small molecules on Ru, Rh, Ir and NiAl, derived from measurements (three are those of functionals that match molecular beams, one of them RPBE), the mean absolute error was 0.41 eV (46% of the mean size) in rev-vdW-DF2, 0.50 (55%) in r²SCAN+rVV10, 0.35 (39%) in optB88-vdW and 0.16 (18%) in RPBE. On average rev-vdW-DF2 put the 7 from the gas 0.56 eV (77%) too low, the 5 splittings on the surface 0.29 eV (31%) too low and the 3 recombinations 0.28 eV (22%) too high. In rev-vdW-DF2, 29 differences between them of over 0.2 eV (0.87 on average) were 58% off, and 86% had the right sign. So rev-vdW-DF2 missed our pass mark (0.2 eV and 25%, with differences under 50% off and 85% right in sign). RPBE met it. Trends between faces are barely tested. No measured case had a halogen, a precursor or a large ligand, or was on Mo or a silicide.", "In all 26 whole reactions that were checked against tabulated enthalpies (of metal halides, carbonyls and RuO₄), all four methods put the way from the gaseous precursor to the film too far uphill, by a mean 1.6 to 1.9 eV a molecule (47% to 57% of the mean size). Their spread doesn't show this error, and how it's shared among the steps is unknown.", "A random 162 steps were searched again on PET-MAD alone, about three times as hard and from another seed. In rev-vdW-DF2 its top was over 0.1 eV lower (about 14% of a typical barrier) in 24, and that much higher in 11. Only 10 of the lower ones were converged saddles that lead to the products, and those were at most 0.5 eV lower.", "As a test of the program alone, VASP made r²SCAN+rVV10 single points on the same structures for 1099 steps of smaller fragments without spin. Its barriers differed from our DFT code's by a mean 0.004 eV (0.6% of their mean size), and by at most 0.03."], "outcome": "The top is a saddle that was converged on DFT's forces, with a negative curvature along its mode. DFT relaxations from its two sides gave the structures before and after it. Those could stop at 0.05 eV/Å, so either may be a shelf and no true minimum.", "top_above_the_reactants_eV": {"rev-vdW-DF2": 1.26, "r²SCAN+rVV10": 1.29, "optB88-vdW": 1.26, "RPBE": 0.98, "range": "0.31 eV, 26% of their mean size (0.03 eV without RPBE)"}, "reaction_energy_eV": {"rev-vdW-DF2": 0.98, "r²SCAN+rVV10": 1.06, "optB88-vdW": 0.95, "RPBE": 0.42, "range": "0.64 eV, 75% of their mean size (0.11 eV without RPBE)", "signs": "agree"}, "rates": {"about": "By transition-state theory, at kT/h over the highest in free energy of the top and the two sides, with no tunnelling, diffusion or count of equivalent paths. Where two fragments meet, a constant is per site, and is to be multiplied by both coverages. The adsorbate's atoms vibrate harmonically on a rigid slab, with imaginary modes and those under 50 cm⁻¹ raised to that, which understates the entropy of what is loosely bound.", "°C": [200, 300, 400], "forward": {"rev-vdW-DF2_zero_point_change_to_the_top_eV": -0.01, "rev-vdW-DF2_prefactor_over_the_top_at_300_°C_per_s": "1.4e+13", "log10_rate_constant_per_s": {"rev-vdW-DF2": [-0.2, 2.2, 3.8], "r²SCAN+rVV10": [-0.5, 1.9, 3.6], "optB88-vdW": [-0.2, 2.2, 3.8], "RPBE": [2.8, 4.7, 6.0], "range": [3.3, 2.8, 2.4], "range_without_RPBE": [0.3, 0.3, 0.2]}}, "backward": {"rev-vdW-DF2_zero_point_change_to_the_top_eV": 0.0, "rev-vdW-DF2_prefactor_over_the_top_at_300_°C_per_s": "1.4e+11", "log10_rate_constant_per_s": {"rev-vdW-DF2": [8.3, 8.7, 9.1], "r²SCAN+rVV10": [8.8, 9.2, 9.4], "optB88-vdW": [7.9, 8.4, 8.8], "RPBE": [5.3, 6.3, 7.0], "range": [3.5, 2.9, 2.4], "range_without_RPBE": [0.9, 0.8, 0.6]}}}, "in_rev-vdW-DF2": {"apart": {"TiCl4*": "Ti to 2 Si and 1 Ti; Cl to 1 Ti (×2)", "H*": "H to 1 Si and 1 Ti", "TiCl3*": "Ti to 2 Si and 1 Ti", "HCl*": "no bond to the slab"}, "along_the_path": {"before": {"eV_against_the_top_on_the_structures_mesh": -1.04, "parting_Ti1–Cl3_Å": 2.41, "forming_Cl3–H6_Å": 2.58, "bonded": "Ti to 2 Si and 1 Ti; Cl to 1 Ti (×2); Cl to 1 Si; H to 1 Si and 1 Ti"}, "top": {"eV_against_the_top_on_the_structures_mesh": 0.0, "parting_Ti1–Cl3_Å": 3.06, "forming_Cl3–H6_Å": 1.35, "bonded": "Ti to 2 Si and 1 Ti; Cl to 1 Ti"}, "after": {"eV_against_the_top_on_the_structures_mesh": -0.18, "parting_Ti1–Cl3_Å": 5.5, "forming_Cl3–H6_Å": 1.31, "bonded": "Ti to 2 Si and 1 Ti; Cl to 1 Ti"}}, "at_the_top": {"bonds_to_the_slab_Å": {"Ti1–Si(s)": [2.54, 2.87], "Ti1–Ti(s)": [3.26], "Cl4–Ti(s)": [2.64]}, "own_bonds_Å": {"Ti1–Cl2": 2.23, "Ti1–Cl4": 2.32, "Ti1–Cl5": 2.25, "Cl3–H6": 1.35}, "bader_charge_e": -0.19, "bader_charges_e": {"Ti1": 1.65, "Cl2": -0.54, "Cl3": -0.36, "Cl4": -0.6, "Cl5": -0.57, "H6": 0.24}, "work_function_eV": {"clean": 4.68, "with_it": 5.15}, "d_band_centre_of_the_bonded_atoms_when_clean_eV": 1.13, "largest_move_of_a_slab_atom_Å": 0.16, "wavenumbers_cm-1": "43i 40 44 55 64 69 79 114 129 143 161 201 319 361 422 473 486 2026", "structure_Å": "Ti1 0.00 0.00 1.79; Cl2 1.21 1.25 3.18; Cl3 -1.93 2.24 2.57; Cl4 1.36 -1.88 1.72; Cl5 -1.84 -1.10 2.47; H6 -2.81 1.79 1.64; Ti(s) 0.92 -1.64 -0.88; Si(s) -0.25 0.69 -0.65; Si(s) 2.12 0.70 -0.02"}}, "run_times": ["a search for a fragment's poses with the learned potential PET-MAD (77 atoms): 620 s on 16 vCPUs (AMD EPYC).", "a search for a step's saddles with the learned potential PET-MAD (78 atoms): 3,083 s on 16 vCPUs (AMD EPYC).", "rev-vdW-DF2 search for a saddle and its ends in our DFT code, with the learned potential PET-MAD choosing the steps, 2 runs (78 atoms): 446 to 641 s each on 16 vCPUs (AMD EPYC).", "rev-vdW-DF2 relaxation of a slab in our DFT code (72 atoms): 25 s on 16 vCPUs (AMD EPYC).", "rev-vdW-DF2 single point on a slab in our DFT code, with a search for lower electronic states, 3 runs (72 to 78 atoms): 15 to 229 s each on 16 vCPUs (AMD EPYC).", "r²SCAN+rVV10 single point on a slab in our DFT code, with a search for lower electronic states, 2 runs (72 to 78 atoms): 68 to 104 s each on 16 vCPUs (AMD EPYC).", "optB88-vdW single point on a slab in our DFT code, with a search for lower electronic states, 2 runs (72 to 78 atoms): 23 to 49 s each on 16 vCPUs (AMD EPYC).", "RPBE single point on a slab in our DFT code, with a search for lower electronic states, 2 runs (72 to 78 atoms): 31 to 41 s each on 16 vCPUs (AMD EPYC).", "searches for saddles and their ends with a learned potential, and not DFT (78 atoms): 29 s on one shared H100.", "rev-vdW-DF2 force constants of an adsorbate by finite differences in our DFT code (78 atoms): 464 s on 16 vCPUs (AMD EPYC)."]}